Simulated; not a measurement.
{"formula": "RbF·H2O", "space_group": "Pnma", "property": "electric field gradients and quadrupole couplings", "method": {"name": "r²SCAN", "program": "dft", "known_error": "In our tests on 74 crystals, 83 quadrupole couplings of various elements lay typically 10% from the measured ones, and within 25% four times in five, though small ones can be far off."}, "notes": ["The gradients are for atoms at rest. Vzz is the tensor's principal value of largest size. A coupling is the size of eQVzz/h, for the isotope's tabulated quadrupole moment Q (Stone, IAEA, INDC(NDS)-0833, 2021).", "Our tests had no ²H. Where water or a CH₃, NH₃ or NH₄ group turns, a measured coupling is an average, and can be far smaller.", "The remaining notes are on the crystal's structure and ground state.", "The gap in r²SCAN is typically 20 to 30% too narrow, by our tests."], "caution": "Some of these results are doubtful; see the notes after them.", "structure": {"cell": {"a": 7.994, "b": 4.172, "c": 8.284}, "sites": [["Rb", "4c", 0.2406, 0.25, 0.0472], ["O", "4c", 0.4942, 0.25, 0.7977], ["H", "8d", 0.0325, 0.0621, 0.7647], ["F", "4c", 0.398, 0.25, 0.3595]], "relaxed_in": "r²SCAN", "starting_structure": "a calculated one from the Materials Project"}, "values": {"sites": {"Rb": {"Vzz_1e21_V_per_m2": 2.51, "asymmetry": 0.1, "Vzz_axis": "along b", "isotope": "87Rb", "quadrupole_coupling_size_MHz": 8.1, "highest_NQR_line_MHz": 4.06}, "O": {"Vzz_1e21_V_per_m2": -12.0, "asymmetry": 0.9, "isotope": "17O", "quadrupole_coupling_size_MHz": 7.43, "highest_NQR_line_MHz": 2.0}, "H": {"Vzz_1e21_V_per_m2": 3.05, "asymmetry": 0.13, "isotope": "2H", "quadrupole_coupling_size_MHz": 0.211, "highest_NQR_line_MHz": 0.165}, "F": {"Vzz_1e21_V_per_m2": -2.27, "asymmetry": 0.68}}}, "ground_state": {"method": "r²SCAN", "program": "dft", "energy_above_hull_meV_per_atom": 0, "magnetic_order": "none"}, "notes_on_the_results": {"notes": ["Where the asymmetry is near 1, Vzz's sign and axis say little."]}, "run_times": {"this_property": ["r²SCAN single point with electric field gradients (20 atoms, 160 k-points): 14 s on 4 vCPUs (AMD EPYC)."]}}